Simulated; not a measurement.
{"formula": "ZrTiS4", "space_group": "P2/m", "property": "one free layer's structure and bands, and the energy to peel it off the crystal", "method": {"name": "r²SCAN+rVV10, with HSE06 for the gap that is marked so", "program": "dft", "known_error": "In our tests its exfoliation energies lay within the wide scatter of measurements for three crystals and 35% under the one measurement for a fourth, the gaps of 11 monolayers were on average a fifth narrower than tunnelling spectra give on a substrate (which itself narrows them), and the ionisation energies of three dichalcogenides were within 0.15 eV of the usual values on a substrate, so that with the narrow gaps their affinities came out 0.4 to 0.6 eV too large, while wide-gap BN's ionisation energy was 1.5 eV too small. Those tests were all without HSE06."}, "notes": ["The layer's values leave out spin–orbit coupling.", "The shortest contact between the crystal's layers is S–S.", "The layer was relaxed with about 14 Å of vacuum between its images, keeping its symmetry, and wasn't tested for distortions or unstable vibrations. Its cell is converged to about 0.3% by its stress, with any steps made between relaxations in fixed cells.", "The space group and the ground state are the bulk crystal's, as are the sizes of the errors in the later notes, though their warnings about the method hold for the layer too."], "caution": "Some of these results are doubtful; see the notes after them.", "values": {"exfoliation_energy_meV_per_Å2": 19.6, "exfoliation_energy_meV_per_atom": 71, "layer_band_gap_eV": 0.72, "layer_gap_is_direct": null, "layer_least_direct_gap_eV": 0.76, "layer_least_direct_gap_at": "Γ", "layer_band_gap_hse06_eV": 1.25, "layer_ionisation_energy_eV": 6.45, "layer_electron_affinity_eV": 5.73, "layer_magnetic_order": "none", "layer_thickness_between_outermost_nuclei_Å": 2.89, "layer_strain_when_freed_percent": 0.0, "layer_spacing_in_the_crystal_Å": 5.79, "shortest_contact_between_layers_Å": 3.53}, "structure": {"free_layer": {"layer_group_in_its_standard_setting": "p2/m11", "cell": {"a": 3.549, "b": 6.149, "gamma": 90.0}, "columns": ["element", "x", "y", "height_Å"], "atoms": [["Zr", 0.0, 0.0, 0.0], ["Ti", 0.5, 0.5, 0.0], ["S", 0.5, 0.1804, -1.444], ["S", 0.0, 0.6536, -1.401], ["S", 0.0, 0.3464, 1.401], ["S", 0.5, 0.8196, 1.444]], "relaxed_in": "r²SCAN+rVV10"}, "bulk_crystal": {"cell": {"a": 6.149, "b": 3.549, "c": 5.79, "beta": 90.11}, "sites": [["Zr", "1a", 0, 0, 0], ["Ti", "1e", 0.5, 0.5, 0], ["S", "2m", 0.3467, 0, 0.2418], ["S", "2n", 0.1799, 0.5, 0.7504]], "relaxed_in": "r²SCAN+rVV10", "starting_structure": "a calculated one from the Alexandria database"}}, "ground_state": {"method": "r²SCAN+rVV10", "program": "dft", "energy_above_hull_meV_per_atom": 23, "magnetic_order": "none"}, "notes_on_the_results": {"notes": ["The layer's gap comes out indirect, with its valence top at Γ and its conduction bottom at S, but by under 0.1 eV, too little for the method to settle.", "In HSE06, by the DFT code, at the same positions and without spin–orbit coupling, the layer's gap is 1.25 eV, direct or nearly so. The crystal's gap in HSE06 is 1.05 eV.", "The remaining notes are on the crystal's structure and ground state.", "At its size, the gap in r²SCAN+rVV10 is typically 20 to 40% too narrow, by our tests, and can be under half the real one."]}, "run_times": {"this_property": ["r²SCAN+rVV10 single point, 10 runs (6 atoms): from 9 s (45 k-points, cell with vacuum) to 15 s (315 k-points) on 4 vCPUs (AMD EPYC), summing to 2.1 min.", "r²SCAN+rVV10 single point (6 atoms, 315 k-points): 7 s on 16 vCPUs (AMD EPYC).", "r²SCAN+rVV10 relaxation in a fixed cell, 3 runs (6 atoms, 45 k-points, cell with vacuum): from 7 s (4 steps) to 9 s (3 steps) on 16 vCPUs (AMD EPYC), summing to 23 s.", "r²SCAN+rVV10 single point with band energies (6 atoms, 45 k-points, bands at 126 k-points, cell with vacuum): 9 s on 16 vCPUs (AMD EPYC).", "r²SCAN+rVV10 single point with band energies, 2 runs (6 atoms, 45 k-points, cell with vacuum): 11 s (bands at 10 k-points) and 16 s (bands at 32 k-points) on 4 vCPUs (AMD EPYC).", "HSE06 single point with band energies (6 atoms, 70 k-points, bands at 4 k-points): 18 s on 32 vCPUs (AMD EPYC).", "HSE06 single point with band energies (6 atoms, 128 k-points, bands at 5 k-points): 21 s on 16 vCPUs (AMD EPYC).", "Together these used 36 vCPU-minutes."]}}